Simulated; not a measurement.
{"formula": "CsKGeF6", "space_group": "P312", "property": "relaxed structure and formation energy", "method": {"name": "r²SCAN", "program": "dft", "known_error": "On oxides and halides in our tests, it missed measured formation enthalpies by 0.07 eV per atom and volumes by 1% on average. Its competing phases and elements may have used any of our builds. Put on one zero, their energies agreed within 0.13 meV per atom in nine of ten, but about one magnetic run in fifty ended in another state."}, "notes": ["A learned potential took the relaxation's first steps, and DFT finished it. No distortion of lower symmetry was looked for, except any that an order of spins or orbitals brings, so the crystal may be unstable against one.", "The hull is built from a list of measured and predicted phases of these elements, in the same method. Most of those were relaxed by a learned potential and then loosely by DFT, which in a few left the potential's cell as it was.", "The formation energy is relative to bcc Cs, bcc K, diamond Ge and F₂ molecules.", "Our list of phases has no other structure of this formula, so none was compared.", "The gap of a halide in r²SCAN is typically 25 to 35% too narrow, by our tests."], "values": {"formation_energy_eV_per_atom": -2.957, "energy_above_hull_meV_per_atom": 52, "cohesive_energy_eV_per_atom": 4.14, "band_gap_eV": 6.89, "gap_is_direct": true, "least_direct_gap_eV": 6.89, "density_g_per_cm3": 3.13, "volume_Å3_per_atom": 21.13, "magnetic_order": "none", "dimensions_of_bonding": 3, "is_polar": false, "nearest_neighbours_Å": {"Ge–F": 1.81, "K–F": 2.61, "Cs–F": 3.03}, "neighbours": {"Cs": "6 F at 3.03 Å [CsF₆ octahedron, angles 81 to 107°]", "K": "6 F at 2.61 Å", "Ge": "6 F at 1.81 Å [GeF₆ octahedron]", "F": "1 Ge at 1.81 Å, 1 K at 2.61 Å and 1 Cs at 3.03 Å"}, "shortest_distances_of_other_pairs_Å": {"K–Ge": 3.57}, "lowest_mixture_of_other_formulas": [{"formula": "Cs2GeF6", "space_group": "Fm-3m", "share_of_atoms": 0.5, "formation_energy_eV_per_atom": -3.017, "structure_is_from": "the Materials Project"}, {"formula": "K2GeF6", "space_group": "P-3m1", "share_of_atoms": 0.5, "formation_energy_eV_per_atom": -3.001, "structure_is_from": "the Materials Project"}], "energy_above_that_mixture_meV_per_atom": 52}, "structure": {"cell": {"a": 6.188, "c": 5.733}, "sites": [["Cs", "1a", 0, 0, 0], ["K", "1d", "1/3", "2/3", 0.5], ["Ge", "1f", "2/3", "1/3", 0.5], ["F", "6l", 0.4284, 0.0928, 0.6808]], "relaxed_in": "r²SCAN", "before_relaxation": {"source": "a calculated one from the Alexandria database", "space_group": "P312", "cell": {"a": 6.286, "c": 5.677}, "sites": [["Cs", "1a", 0, 0, 0], ["K", "1d", "1/3", "2/3", 0.5], ["Ge", "1f", "2/3", "1/3", 0.5], ["F", "6l", 0.4279, 0.0918, 0.6853]]}}, "notes_on_the_results": {"notes": ["No moments survive from a start with parallel spins.", "The band gap is direct, at Γ."]}, "run_times": {"relaxation_and_ground_state": ["The learned potential PET-MAD, first guess at the structure, which DFT may not use (9 atoms): 10 s on 4 vCPUs (AMD EPYC).", "r²SCAN single point, 2 runs (9 atoms): 17 s (252 k-points) and 19 s (4×4×4 k-mesh, spin-polarised) on 4 vCPUs (Intel Xeon).", "r²SCAN relaxation (9 atoms, 4×4×4 k-mesh, 5 steps): 12 s on 4 vCPUs (Intel Xeon).", "r²SCAN single point with band energies, 2 runs (9 atoms, 4×4×4 k-mesh): 9 s (bands at 3 k-points) and 16 s (bands at 62 k-points) on 4 vCPUs (Intel Xeon).", "Together these used 5.5 vCPU-minutes."]}}